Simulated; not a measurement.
{"step": "SiHCH3* → CH3* + SiH*", "face": "Ti₅Si₃(0001)", "about": "Part of a network of reactions for the thermal atomic layer deposition of Ti5Si3 on itself. The slab was cut from the crystal at rev-vdW-DF2's lattice (a = 7.444, c = 5.105 Å), and is 7.7 Å thick, with its lowest 53% of atoms held and Si and Ti outermost. In rev-vdW-DF2 it had the lowest surface energy of 13 endings of 3 low-index faces that aren't polar, each in its smallest cell, at chemical potentials midway between those of the film's equilibria with its two neighbouring solids. It's a magnet in rev-vdW-DF2, with up to 0.3 μB on an atom, and the learned potentials that proposed its structures take no spin. In rev-vdW-DF2's tests of this slab with Cl, CO and an adatom, a finer k-mesh than the energies' moved an energy of adsorption by up to 0.005 eV (0.2%), and more held layers by 0.08 eV (3.8%), where the percentages are of those energies' mean size. The moments lie in the slab's held underside, and the calculated crystal has none. They vary by a few μB a cell with the method and the k-mesh, at little cost in energy. r²SCAN+rVV10 would make the clean slab a stronger magnet, and 10 meV an atom lower than without spin, but that state isn't used.", "method": "Plane-wave PAW DFT in our DFT code. rev-vdW-DF2 made the structures and vibrations, from starts that learned potentials proposed, and r²SCAN+rVV10, optB88-vdW and RPBE are single points on those structures. optB88-vdW is close kin to rev-vdW-DF2, so their agreement shows little, and RPBE has no dispersion, so it binds large fragments too weakly. A star marks what is adsorbed. Each fragment is alone in its cell on a clean face, where a film that grows is crowded and rough. Energies are electronic, with no zero-point energy unless they say so. The slab is Ti54Si36, with its lowest 48 atoms held, in a cell of 1.44 nm² by 25 Å, with a dipole correction. Its k-mesh is 2×2 shifted for structures and 3×3 shifted for energies, which are extrapolated from a Gaussian smearing of 0.2 eV. Each energy had a search for lower electronic states. rev-vdW-DF2's also tested for a magnet, and the other methods have spin only where it found one. Wavenumbers are with the slab held still, so by the reduced mass the stretch of a bond to one of its atoms is too low, by up to about half where that atom is much the lighter. Reactants and products are each at their lowest found, and apart, from runs that aren't among those timed here. Atoms count as bonded within 1.22 times the sum of their covalent radii plus 0.1 Å, and hollows of different stacking aren't told apart.", "search": "The learned potential PET-MAD began 18 scans and 40 guesses with the bonds half made, and refined the lowest, which it also tried at 24 other places. Another learned potential climbed from 32 copies of the lowest tops. DFT tried 3 of the lowest paths, and a lower one may exist. Moves between sites and conformers are taken to be faster than the step. One calculator jumped between all these structures, which is the likely cause of any warning on its trajectory's energy.", "known_errors": ["Against 15 barriers of small molecules on Ru, Rh, Ir and NiAl, derived from measurements (three are those of functionals that match molecular beams, one of them RPBE), the mean absolute error was 0.41 eV (46% of the mean size) in rev-vdW-DF2, 0.50 (55%) in r²SCAN+rVV10, 0.35 (39%) in optB88-vdW and 0.16 (18%) in RPBE. On average rev-vdW-DF2 put the 7 from the gas 0.56 eV (77%) too low, the 5 splittings on the surface 0.29 eV (31%) too low and the 3 recombinations 0.28 eV (22%) too high. In rev-vdW-DF2, 29 differences between them of over 0.2 eV (0.87 on average) were 58% off, and 86% had the right sign. So rev-vdW-DF2 missed our pass mark (0.2 eV and 25%, with differences under 50% off and 85% right in sign). RPBE met it. Trends between faces are barely tested. No measured case had a halogen, a precursor or a large ligand, or was on Mo or a silicide.", "A random 162 steps were searched again on PET-MAD alone, about three times as hard and from another seed. In rev-vdW-DF2 its top was over 0.1 eV lower (about 14% of a typical barrier) in 24, and that much higher in 11. Only 10 of the lower ones were converged saddles that lead to the products, and those were at most 0.5 eV lower.", "As a test of the program alone, VASP made r²SCAN+rVV10 single points on the same structures for 1099 steps of smaller fragments without spin. Its barriers differed from our DFT code's by a mean 0.004 eV (0.6% of their mean size), and by at most 0.03."], "outcome": "The top is a saddle that was converged on DFT's forces, with a negative curvature along its mode. DFT relaxations from its two sides gave the structures before and after it. Those could stop at 0.05 eV/Å, so either may be a shelf and no true minimum.", "top_above_the_reactants_eV": {"rev-vdW-DF2": 1.06, "r²SCAN+rVV10": 1.14, "optB88-vdW": 1.03, "RPBE": 1.08, "range": "0.11 eV, 10% of their mean size (0.11 eV without RPBE)"}, "reaction_energy_eV": {"rev-vdW-DF2": -0.51, "r²SCAN+rVV10": -0.49, "optB88-vdW": -0.46, "RPBE": -0.26, "range": "0.25 eV, 58% of their mean size (0.05 eV without RPBE)", "signs": "agree"}, "rates": {"about": "By transition-state theory, at kT/h over the highest in free energy of the top and the two sides, with no tunnelling, diffusion or count of equivalent paths. Where two fragments meet, a constant is per site, and is to be multiplied by both coverages. The adsorbate's atoms vibrate harmonically on a rigid slab, with imaginary modes and those under 50 cm⁻¹ raised to that, which understates the entropy of what is loosely bound.", "°C": [200, 300, 400], "forward": {"rev-vdW-DF2_zero_point_change_to_the_top_eV": -0.09, "rev-vdW-DF2_prefactor_over_the_top_at_300_°C_per_s": "2.9e+13", "log10_rate_constant_per_s": {"rev-vdW-DF2": [3.0, 5.0, 6.3], "r²SCAN+rVV10": [2.2, 4.2, 5.7], "optB88-vdW": [3.3, 5.2, 6.5], "RPBE": [2.9, 4.8, 6.2], "range": [1.1, 1.0, 0.8], "range_without_RPBE": [1.1, 1.0, 0.8]}}, "backward": {"rev-vdW-DF2_zero_point_change_to_the_top_eV": -0.05, "rev-vdW-DF2_prefactor_over_the_top_at_300_°C_per_s": "5.0e+13", "log10_rate_constant_per_s": {"rev-vdW-DF2": [-2.6, 0.3, 2.4], "r²SCAN+rVV10": [-3.3, -0.3, 1.9], "optB88-vdW": [-1.8, 1.0, 3.0], "RPBE": [-0.1, 2.4, 4.1], "range": [3.2, 2.7, 2.2], "range_without_RPBE": [1.5, 1.3, 1.1]}}}, "in_rev-vdW-DF2": {"apart": {"SiHCH3*": "H to 1 Ti (×2); Si to 3 Ti", "CH3*": "C to 3 Ti", "SiH*": "Si to 1 Si and 3 Ti; H to 1 Ti"}, "along_the_path": {"before": {"eV_against_the_top_on_the_structures_mesh": -1.07, "parting_C1–Si5_Å": 1.92, "bonded": "C to 1 Ti; H to 1 Ti (×2); Si to 3 Ti"}, "top": {"eV_against_the_top_on_the_structures_mesh": 0.0, "parting_C1–Si5_Å": 3.6, "bonded": "C to 1 Ti; Si to 1 Si and 3 Ti; H to 1 Ti"}, "after": {"eV_against_the_top_on_the_structures_mesh": -0.06, "parting_C1–Si5_Å": 3.85, "bonded": "C to 1 Si and 1 Ti; Si to 1 Si and 3 Ti; H to 1 Ti"}}, "at_the_top": {"bonds_to_the_slab_Å": {"C1–Ti(s)": [2.13], "Si5–Ti(s)": [2.42, 2.52, 3.06], "Si5–Si(s)": [2.61], "H6–Ti(s)": [2.04]}, "own_bonds_Å": {"C1–H2": 1.11, "C1–H3": 1.11, "C1–H4": 1.1, "Si5–H6": 1.56}, "bader_charge_e": -1.12, "bader_charges_e": {"C1": -0.46, "H2": -0.01, "H3": 0.01, "H4": 0.02, "Si5": -0.03, "H6": -0.65}, "work_function_eV": {"clean": 4.54, "with_it": 4.62}, "d_band_centre_of_the_bonded_atoms_when_clean_eV": 0.95, "moment_of_the_cell_μB": {"clean": 2.07, "with_it": 0.34}, "largest_move_of_a_slab_atom_Å": 0.34, "wavenumbers_cm-1": "15i 104 127 147 245 267 278 383 444 534 801 1080 1329 1364 1787 2843 2932 3022", "structure_Å": "C1 0.00 0.00 2.06; H2 0.08 -1.06 2.39; H3 0.87 0.58 2.43; H4 -0.91 0.42 2.51; Si5 3.13 -1.72 1.63; H6 2.55 -3.15 1.84; Ti(s) 0.79 -0.44 0.14; Ti(s) 2.33 -3.28 -0.18; Ti(s) 4.01 -0.37 -0.18; Si(s) 4.87 -2.79 0.00"}}, "doubts": ["Some of these results are doubtful; see the notes after them."], "notes_on_the_results": {"doubts": ["SiHCH3* has no spin in r²SCAN+rVV10, which would make the slab a stronger magnet. Its energy includes rev-vdW-DF2's change with spin less the clean slab's, of -0.01 eV.", "SiHCH3* had the program's warning on its electronic state: unconfirmed state.", "CH3* has no spin in r²SCAN+rVV10, which would make the slab a stronger magnet. Its energy includes rev-vdW-DF2's change with spin less the clean slab's, of -0.03 eV.", "CH3* had the program's warning on its electronic state: unconfirmed state.", "SiH* has no spin in r²SCAN+rVV10, which would make the slab a stronger magnet. Its energy includes rev-vdW-DF2's change with spin less the clean slab's, of -0.01 eV.", "SiH* had the program's warning on its electronic state: unconfirmed state.", "The top has no spin in r²SCAN+rVV10, which would make the slab a stronger magnet. Its energy includes rev-vdW-DF2's change with spin less the clean slab's, of -0.01 eV.", "The top had the program's warning on its electronic state: unconfirmed state."]}, "run_times": ["a search for a fragment's poses with the learned potential PET-MAD (96 atoms): 283 s on 16 vCPUs (AMD EPYC).", "a search for a step's saddles with the learned potential PET-MAD (96 atoms): 1,224 s on 16 vCPUs (AMD EPYC).", "rev-vdW-DF2 search for a saddle and its ends in our DFT code, with the learned potential PET-MAD choosing the steps, 2 runs (96 atoms): 5,666 to 11,160 s each on 16 vCPUs (AMD EPYC, Intel Xeon).", "rev-vdW-DF2 relaxation of a slab in our DFT code (90 atoms): 360 s on 16 vCPUs (AMD EPYC).", "rev-vdW-DF2 single point on a slab in our DFT code, with a search for lower electronic states, 5 runs (90 to 96 atoms): 38 to 9,352 s each on 16 vCPUs (AMD EPYC, Intel Xeon).", "r²SCAN+rVV10 single point on a slab in our DFT code, with a search for lower electronic states, 2 runs (90 to 96 atoms): 199 to 334 s each on 16 vCPUs (AMD EPYC, Intel Xeon).", "optB88-vdW single point on a slab in our DFT code, with a search for lower electronic states, 2 runs (90 to 96 atoms): 889 to 4,992 s each on 16 vCPUs (AMD EPYC, Intel Xeon).", "RPBE single point on a slab in our DFT code, with a search for lower electronic states, 2 runs (90 to 96 atoms): 1,126 to 1,175 s each on 16 vCPUs (AMD EPYC).", "searches for saddles and their ends with a learned potential, and not DFT (96 atoms): 35 s on one shared H100.", "rev-vdW-DF2 force constants of an adsorbate by finite differences in our DFT code (96 atoms): 2,135 s on 16 vCPUs (AMD EPYC)."]}